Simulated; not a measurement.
{"material": "amorphous Ge₃₇Te₆₃", "family": "selector and phase-change alloys", "design": {"base": "Te", "second": "Ge", "second_percent": 37, "third": null, "third_percent": 0, "fourth": null, "fourth_percent": 0}, "nominal_atomic_percent": {"Ge": 37.0, "Te": 63.0}, "method": "One cell of this glass, which learned potentials quenched from the melt and DFT then relaxed. One cell's values scatter about the glass's. The melts were cooled under a load, which was chosen to bring six trial glasses near their measured densities. So fast a quench leaves more disorder than a real glass has, and the composition may really crystallise or unmix. VASP then calculated the cells in r²SCAN+rVV10 at one k-point, without spin. A cell counts as relaxed if no force is over 0.15 eV/Å. A learned potential proposes how the ions follow a strain or a field, and directions in which it slides are pinned. That can leave one cell's modulus a fifth too high. The moduli are Voigt's averages, an upper bound. Neighbours are counted within 0.4 Å of the sum of their covalent radii but not across four-membered rings, and their means are over the atoms. The mean bond length averages each kind of bond's median. The formation energy is from the elements' crystals and molecules, whose runs had their own cutoff and k-meshes, with no correction. The electrons' responses are plain r²SCAN's. The spectrum is of independent electrons on a finer mesh, with the empty bands raised by HSE06's shift. Tauc's line is fitted where α is 100,000 to 400,000 per cm. The index is at 1550 nm, from that spectrum alone. The index leaves out the defects' absorption, below the Tauc gap or under 0.25 eV in r²SCAN. A nearly gapless cell's index can be a fifth from the others'.", "check_against_measurements": {"summary": "Against measurements on chalcogenide films and glasses, this method's mean error, and its root-mean-square error in a change, were: density 3% low and 4% (32 cases, and 1 with no value); Young's modulus 14% low and 20% (32 cases); index 7% high and 11% (18 cases); dielectric constant κ 4% high and 24% (8 cases, and 2 with no value); Tauc gap 22% low and 29% (27 cases). Over amorphous materials of all sorts, they were 1% high and 2% for 50 bond lengths, and 1% high and 13% for 53 coordination numbers. Between like materials the Tauc gap did no better than predicting no change. There were too few cases to judge dielectric constant κ. No formation energy or thermal conductivity was compared.", "properties": {"density": {"bar": "met", "least_change_taken_as_resolved": "10%"}, "Young's modulus": {"bar": "missed, with an error in a change of 20%, against a bar of 13% and 44% for predicting no change", "least_change_taken_as_resolved": "22%"}, "refractive index": {"bar": "missed, with an error in a change of 11%, against a bar of 3.5% and 22% for predicting no change", "least_change_taken_as_resolved": "13%"}, "mean bond length": {"bar": "missed, with an error in a change of 2.7% among films, against a bar of 2% and 22% for predicting no change", "least_change_taken_as_resolved": "4%"}, "mean coordination number": {"bar": "missed, with an error in a change of 13% (15% among films), against a bar of 10% and 69% for predicting no change", "least_change_taken_as_resolved": "17%"}}, "failed": {"Tauc gap, between like materials": "an error in a change of 29%, against a bar of 9% and 24% for predicting no change"}}, "atoms_in_the_cell": {"Ge": 37, "Te": 63}, "density_g_per_cm3": 5.388, "youngs_modulus_gpa": 23.129, "mean_coordination": 2.84, "mean_bond_length_angstrom": 2.708, "formation_energy_ev_per_atom": 0.058, "static_dielectric_constant": 28.211, "refractive_index": 4.625, "tauc_gap_ev": 0.515, "bulk_modulus_gpa": 17.998, "shear_modulus_gpa": 8.994, "electronic_dielectric_constant": 16.774, "hse06_gap_between_levels_at_gamma_ev": 0.945, "failures": [], "structure_from_the_learned_potential": {"cubic_cell_side_angstrom": 14.702, "positions_angstrom": {"Ge": [[13.16, 0.674, 7.554], [9.918, 4.572, 10.782], [10.313, 0.752, 5.932], [14.343, 14.654, 2.475], [7.38, 6.935, 14.601], [9.244, 13.072, 11.882], [4.652, 3.63, 9.236], [13.353, 3.273, 5.137], [2.053, 10.519, 1.52], [0.8, 8.476, 8.503], [11.148, 0.475, 13.748], [8.015, 14.638, 6.368], [2.882, 0.717, 11.899], [9.229, 3.466, 3.175], [5.93, 9.266, 1.623], [10.651, 11.426, 4.787], [14.361, 7.42, 6.177], [7.807, 10.552, 7.109], [12.625, 13.185, 14.37], [1.706, 6.094, 12.245], [12.545, 5.932, 2.734], [2.878, 11.924, 9.377], [6.095, 12.425, 0.054], [4.477, 4.192, 13.434], [14.389, 10.964, 11.51], [6.71, 3.392, 6.149], [4.708, 8.631, 9.31], [8.802, 8.674, 11.278], [2.371, 13.83, 0.437], [2.577, 3.112, 5.914], [3.387, 8.211, 5.365], [4.664, 3.989, 3.087], [12.503, 7.151, 10.634], [14.648, 14.652, 9.354], [9.464, 7.944, 5.193], [0.329, 9.222, 3.037], [1.327, 5.198, 0.773]], "Te": [[13.013, 8.24, 1.588], [0.242, 0.409, 14.365], [13.195, 13.303, 11.031], [10.671, 11.526, 13.317], [1.915, 10.343, 6.171], [6.94, 7.5, 8.19], [10.308, 5.249, 1.591], [8.806, 4.73, 5.419], [11.492, 13.439, 7.128], [3.523, 1.42, 7.792], [1.51, 3.669, 13.308], [1.807, 12.945, 2.854], [1.066, 12.925, 7.806], [4.363, 13.719, 10.433], [8.238, 11.887, 9.8], [6.975, 7.025, 2.492], [6.95, 3.121, 1.828], [9.612, 8.181, 13.855], [3.757, 5.954, 1.538], [11.45, 2.696, 7.373], [4.201, 6.117, 11.492], [12.437, 2.676, 14.107], [0.449, 4.387, 6.81], [7.623, 6.236, 11.042], [6.619, 10.195, 11.861], [5.748, 14.0, 2.116], [13.816, 10.036, 5.25], [5.971, 1.084, 5.205], [7.598, 0.021, 8.943], [14.64, 0.798, 5.399], [2.061, 9.895, 10.909], [4.188, 10.242, 3.239], [7.436, 4.578, 13.549], [11.005, 6.111, 8.808], [12.334, 12.867, 2.285], [6.723, 8.593, 5.517], [2.784, 2.127, 3.467], [5.247, 8.431, 13.851], [1.481, 2.041, 9.871], [14.311, 3.995, 2.462], [8.994, 0.3, 0.599], [4.645, 4.99, 5.658], [10.421, 9.738, 6.992], [12.099, 6.237, 5.282], [4.562, 10.858, 7.661], [4.208, 1.019, 0.61], [7.933, 10.881, 1.264], [14.299, 10.976, 14.113], [0.523, 7.427, 14.23], [7.229, 14.297, 13.166], [12.788, 3.42, 11.478], [1.298, 6.962, 4.107], [5.1, 2.254, 11.536], [0.152, 6.123, 10.063], [7.272, 3.082, 8.657], [10.71, 1.227, 3.31], [11.38, 5.961, 12.753], [3.657, 11.886, 13.866], [10.409, 0.627, 11.26], [2.978, 6.979, 7.957], [9.999, 9.42, 3.017], [12.519, 9.684, 10.185], [7.935, 12.416, 4.984]]}}, "structure_relaxed_by_dft": {"cubic_cell_side_angstrom": 14.897, "positions_angstrom": {"Ge": [[13.483, 0.607, 7.618], [9.797, 4.859, 10.657], [10.61, 0.91, 6.05], [14.477, 14.647, 2.239], [7.492, 7.004, 14.872], [9.188, 13.413, 11.881], [4.345, 3.507, 9.227], [13.661, 3.298, 5.243], [2.095, 10.623, 1.492], [0.851, 8.533, 8.63], [11.312, 0.38, 13.856], [8.276, 0.196, 6.375], [2.944, 0.631, 12.228], [9.496, 3.486, 3.161], [6.108, 9.456, 1.702], [11.094, 11.675, 4.951], [14.548, 7.513, 6.297], [8.086, 10.984, 7.141], [12.363, 12.996, 14.339], [1.652, 6.116, 12.391], [12.786, 6.08, 2.793], [2.914, 12.1, 9.601], [6.276, 12.582, 0.057], [4.38, 4.131, 13.625], [14.484, 11.039, 11.633], [6.808, 3.563, 6.062], [4.808, 8.633, 9.496], [8.935, 8.907, 11.547], [2.575, 14.015, 0.508], [2.732, 3.007, 6.012], [3.506, 8.203, 5.541], [4.439, 3.741, 2.892], [12.7, 7.114, 10.781], [14.864, 14.785, 9.562], [9.53, 8.203, 5.412], [0.468, 9.318, 3.143], [1.236, 5.374, 0.696]], "Te": [[13.309, 8.382, 1.671], [0.449, 0.243, 14.516], [13.234, 13.31, 10.983], [10.355, 11.622, 13.34], [2.063, 10.38, 6.401], [7.088, 7.703, 8.279], [10.563, 5.378, 1.659], [8.989, 4.792, 5.42], [11.55, 13.757, 7.41], [3.752, 1.335, 7.694], [1.456, 3.721, 13.528], [1.78, 13.03, 2.854], [1.143, 13.093, 7.965], [4.377, 13.971, 10.565], [8.156, 12.292, 9.76], [7.064, 7.164, 2.565], [7.097, 3.444, 1.802], [9.656, 8.246, 14.086], [3.664, 5.944, 1.513], [11.899, 2.76, 7.474], [4.19, 6.17, 11.803], [12.675, 2.475, 14.506], [0.629, 4.276, 6.97], [7.686, 6.541, 11.078], [6.624, 10.304, 12.134], [5.859, 14.073, 2.179], [14.09, 10.116, 5.325], [6.557, 1.333, 4.781], [7.517, 0.266, 8.904], [14.629, 0.605, 5.256], [2.0, 10.057, 11.082], [4.161, 10.249, 3.233], [7.447, 4.538, 14.013], [11.149, 6.424, 8.831], [12.439, 12.837, 2.084], [6.888, 9.102, 5.614], [2.52, 2.003, 3.615], [5.409, 8.589, 14.109], [1.147, 1.897, 10.605], [14.56, 4.166, 2.466], [9.21, 0.212, 0.587], [4.624, 4.954, 5.408], [10.613, 10.059, 7.183], [12.345, 6.249, 5.354], [4.582, 10.944, 7.936], [4.39, 1.002, 0.71], [8.117, 11.111, 1.522], [14.321, 11.214, 14.218], [0.359, 7.525, 14.272], [7.332, 14.631, 13.436], [12.979, 3.486, 11.96], [1.386, 7.044, 4.271], [5.055, 2.282, 11.592], [0.151, 6.067, 10.162], [7.077, 3.318, 8.637], [11.095, 1.319, 3.475], [11.434, 5.799, 12.773], [3.787, 12.099, 14.064], [10.582, 0.701, 11.39], [3.037, 7.018, 8.115], [10.207, 9.676, 3.227], [12.597, 9.674, 10.449], [8.4, 12.81, 5.05]]}}, "run_times": ["melt and quench on a learned NEP in LAMMPS, and an anneal on PET-MAD-S 1.6, 6 runs (100 atoms): 1,169 to 1,877 s each on 4 vCPUs (AMD EPYC).", "r²SCAN+rVV10 relaxation in VASP, 6 runs (100 atoms): 411 to 1,979 s each on 16 vCPUs (AMD EPYC, Intel Xeon).", "r²SCAN response to a field in VASP, 3 runs (100 atoms): 2,071 to 3,984 s each on 16 vCPUs (AMD EPYC, Intel Xeon).", "r²SCAN+rVV10 force constants in VASP, 3 runs (100 atoms): 583 to 818 s each on 16 vCPUs (AMD EPYC).", "r²SCAN+rVV10 elastic constants in VASP, 6 runs (100 atoms): 784 to 2,289 s each on 16 vCPUs (AMD EPYC, Intel Xeon).", "HSE06 levels in VASP, 4 runs (100 atoms): 196 to 401 s each on 16 vCPUs (AMD EPYC, Intel Xeon).", "r²SCAN optical spectrum in VASP, 4 runs (100 atoms): 448 to 882 s each on 16 vCPUs (AMD EPYC, Intel Xeon).", "r²SCAN response to a field in VASP, with no result: 59 s on 16 vCPUs (Intel Xeon)."]}